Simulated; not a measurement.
{"formula": "Pr(NH2SO3)3·2H2O", "space_group": "P-1", "property": "effective masses", "method": {"name": "r²SCAN+rVV10 without spin–orbit coupling or phonons, as the bare bands' conductivity masses, averaged over each edge's carriers at 300 K", "program": "Our DFT code and BoltzTraP2 26.3.1"}, "notes": ["A carrier's mass is the harmonic mean over directions.", "The distance to the next band is the least at one k-point, among the states within 0.1 eV of the edge.", "A density-of-states mass gives the effective density of states at 300 K, and can lie under the conductivity mass where a band isn't parabolic.", "Real 4f levels, which are left out, can lie within the gap, and then take the place of a band edge.", "Values are capped at 50 mₑ. A heavier mass is only rough, and the interpolation's noise can make it far too light.", "Coordinates of k are in the reciprocal axes of the conventional cell.", "The remaining notes are on the crystal's structure and ground state.", "Pr is calculated as trivalent, with its 4f electrons held in the core, so their moment and levels are left out. Its PAW file is pslibrary's, regenerated with an added f projector that was set by agreement with VASP.", "Pr's filled 4f level can really lie above the anions' bands, and narrow the gap greatly.", "The gap in r²SCAN+rVV10 is usually too narrow, unless a real 4f level lies inside it."], "caution": "Some of these results are doubtful; see the notes after them.", "values": {"electron_mass_mₑ": 6.0, "electron_masses_by_direction_mₑ": {"at 8° from a": 4.5, "at 12° from b": 6.1, "at 14° from the normal to the ab plane": 8.7}, "electron_mass_within_layers_mₑ": 5.9, "electron_density_of_states_mass_mₑ": 2.9, "effective_density_of_conduction_states_at_300_K_per_cm3": 1.2e+20, "conduction_bottom_at": "Γ", "distance_to_the_next_conduction_band_eV": 0.01, "hole_mass_mₑ": 23, "hole_masses_by_direction_mₑ": {"at 2° from b": 11, "at 23° from a": 48, "at 23° from the normal to the ab plane": "over 50"}, "hole_mass_within_layers_mₑ": 37, "hole_density_of_states_mass_mₑ": 14, "effective_density_of_valence_states_at_300_K_per_cm3": 1.4e+21, "valence_top_at": "zone-boundary point k = (0, 0.5, 0)", "distance_to_the_next_valence_band_eV": 0.01}, "structure": {"cell": {"a": 7.795, "b": 8.986, "c": 9.219, "alpha": 118.18, "beta": 94.38, "gamma": 92.04}, "sites": [["Pr", "2i", 0.2227, 0.3758, 0.2147], ["N", "2i", 0.2187, 0.9106, 0.2522], ["N", "2i", 0.2356, 0.3257, 0.6946], ["N", "2i", 0.3212, 0.8671, 0.7348], ["H", "2i", 0.1244, 0.9748, 0.3233], ["H", "2i", 0.1361, 0.2376, 0.624], ["H", "2i", 0.1933, 0.444, 0.7527], ["H", "2i", 0.2841, 0.0164, 0.1345], ["H", "2i", 0.3077, 0.0174, 0.9634], ["H", "2i", 0.3182, 0.8974, 0.3232], ["H", "2i", 0.3337, 0.3208, 0.8769], ["H", "2i", 0.3868, 0.7841, 0.7596], ["H", "2i", 0.394, 0.903, 0.6674], ["H", "2i", 0.4882, 0.6554, 0.0129], ["S", "2i", 0.1368, 0.7237, 0.1052], ["S", "2i", 0.1362, 0.7699, 0.6222], ["S", "2i", 0.3945, 0.3221, 0.585], ["O", "2i", 0.0302, 0.2416, 0.9502], ["O", "2i", 0.0362, 0.747, 0.7393], ["O", "2i", 0.0668, 0.8839, 0.5663], ["O", "2i", 0.1159, 0.6085, 0.1761], ["O", "2i", 0.1692, 0.6051, 0.4868], ["O", "2i", 0.2584, 0.6675, 0.9814], ["O", "2i", 0.3142, 0.0879, 0.084], ["O", "2i", 0.3223, 0.2853, 0.4193], ["O", "2i", 0.3865, 0.3388, 0.9851], ["O", "2i", 0.4809, 0.4936, 0.6794], ["O", "2i", 0.4999, 0.1897, 0.5783]], "relaxed_in": "r²SCAN+rVV10", "starting_structure": "a calculated one from the Open Quantum Materials Database"}, "ground_state": {"method": "r²SCAN+rVV10", "program": "our DFT code", "energy_above_hull_meV_per_atom": 81, "magnetic_order_without_4f_moments": "none"}, "notes_on_the_results": {"notes": ["Holes, whose edge lies at the zone-boundary point k = (0, 0.5, 0): 10.7 mₑ at 2° from b, 48.3 at 23° from a and 74 at 23° from the normal to the ab plane, with a harmonic mean of 23.5. Within the layers the mass runs from 28.5 mₑ along c to 51 at 4° from a, with a harmonic mean of 36.6, or 36.3 with the heavier counted as 50. Their density-of-states mass, with all bands and valleys, is 14.5 mₑ. At the edge's own wavevector, the next band lies 0.10 eV lower. Among the states within 0.1 eV of the edge, that vertical distance falls to about 0.01 eV."], "on_the_method": {"known_error": "We have no test on bands as narrow as its electrons' and holes', whose masses depend strongly on the functional, and whose real carriers often hop as small polarons."}}, "run_times": {"this_property": ["Our DFT code, r²SCAN+rVV10 single point with band energies, 5 runs (56 atoms, 3×3×3 k-mesh): from 26 s (bands at 61 k-points) to 67 s (bands at 320 k-points) on 16 vCPUs (AMD EPYC), summing to 3.9 min.", "BoltzTraP2, band interpolation and Boltzmann transport (56 atoms, 14 bands, 276 irreducible k-points): 8 s on 4 vCPUs (AMD EPYC).", "Together these used 63 vCPU-minutes."]}}